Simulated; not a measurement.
{"formula": "PBr7", "space_group": "Pnma", "property": "band gap", "method": {"name": "HSE06, without phonons or spin–orbit coupling, but for the values that name the coupling", "program": "dft", "known_error": "In our tests on 150 semiconductors to which it gave 1 to 4 eV, HSE06 missed the measured gap by 0.3 eV on average, and was up to about 1 eV too narrow in ionic ones."}, "notes": ["In our tests on 16 gaps under 4 eV, HSE06 with the coupling was 0.2 eV narrower than measured on average, and it can be 1 eV narrower in an ionic crystal.", "Coordinates of k are in the reciprocal axes of the conventional cell."], "structure": {"cell": {"a": 9.432, "b": 7.595, "c": 14.328}, "sites": [["P", "4c", 0.1124, 0.25, 0.153], ["Br", "4c", 0.0708, 0.25, 0.3017], ["Br", "4c", 0.065, 0.25, 0.5232], ["Br", "4c", 0.0848, 0.25, 0.7985], ["Br", "4c", 0.3121, 0.25, 0.8766], ["Br", "4c", 0.4137, 0.25, 0.4223], ["Br", "8d", 0.2369, 0.0226, 0.1133]], "relaxed_in": "r²SCAN+rVV10", "starting_structure": "a measured one from the Crystallography Open Database"}, "values": {"band_gap_eV": 2.41, "gap_type": "direct", "valence_top_at": "Γ", "conduction_bottom_at": "Γ", "least_direct_gap_eV": 2.41, "band_gap_with_spin_orbit_eV": 2.33}, "ground_state": {"method": "r²SCAN+rVV10", "program": "dft", "energy_above_hull_meV_per_atom": 0, "band_gap_eV": 1.72, "magnetic_order": "none"}, "notes_on_the_results": {"notes": ["The valence bands are as high at a point near k = (0.17, 0, 0), to within 0.01 eV.", "The gap with spin–orbit coupling is HSE06's, less the 0.08 eV that the coupling takes from the gap in r²SCAN on this structure.", "The remaining notes are on the crystal's structure and ground state.", "Its volume ends 6% smaller than in the measured structure from which it began. The calculation leaves out thermal and zero-point expansion."]}, "run_times": {"this_property": ["HSE06 single point with band energies (32 atoms, 4 k-points, bands at 8 k-points): 45 s on 32 vCPUs (AMD EPYC).", "r²SCAN single point (32 atoms, 12 k-points): 21 s on 4 vCPUs (AMD EPYC).", "r²SCAN single point (32 atoms, 36 k-points): 15 s on 16 vCPUs (AMD EPYC).", "r²SCAN single point with band energies, 2 runs (32 atoms, 12 k-points): 10 s (bands at 4 k-points) and 23 s (bands at 28 k-points) on 16 vCPUs (AMD EPYC).", "r²SCAN+SOC single point with band energies (32 atoms, 12 k-points, with a search for the band edges over many further k-points): 30 s on 16 vCPUs (AMD EPYC).", "Together these used 46 vCPU-minutes.", "Of these, the runs added for a study of the band edges with spin–orbit coupling (methods run: r²SCAN, r²SCAN+SOC) used 22 vCPU-minutes.", "A calculation may also rest on runs that weren't added for it."]}}